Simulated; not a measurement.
{"formula": "Te", "space_group": "P6_3mc", "property": "electric field gradients and quadrupole couplings", "method": {"name": "r²SCAN+rVV10", "program": "dft", "known_error": "In our tests on 74 crystals, 83 quadrupole couplings of various elements lay typically 10% from the measured ones, and within 25% four times in five, though small ones can be far off."}, "notes": ["The gradients are for atoms at rest. Vzz is the tensor's principal value of largest size. A site's number counts its element's sites in the structure's order.", "Spin–orbit coupling is left out, which can move the gradients at and beside Te. In our tests it moved some heavy elements' by next to nothing, and Bi's in Bi₂Se₃ by over half.", "The remaining notes are on the crystal's structure and ground state.", "The ground state's two gaps alone don't show whether spin–orbit coupling has inverted the bands."], "caution": "The crystal's structure or ground state is in some doubt; see the notes after the results.", "values": {"sites": {"Te1": {"Vzz_1e21_V_per_m2": 5.45, "asymmetry": 0.0, "Vzz_axis": "along c"}, "Te2": {"Vzz_1e21_V_per_m2": 5.59, "asymmetry": 0.0, "Vzz_axis": "along c"}, "Te3": {"Vzz_1e21_V_per_m2": 4.22, "asymmetry": 0.0, "Vzz_axis": "along c"}}}, "structure": {"cell": {"a": 4.197, "c": 13.209}, "sites": [["Te", "2a", 0, 0, 0], ["Te", "2b", "1/3", "2/3", 0.1393], ["Te", "2b", "1/3", "2/3", 0.7782]], "relaxed_in": "r²SCAN+rVV10", "starting_structure": "a calculated one from the Open Quantum Materials Database"}, "ground_state": {"method": "r²SCAN+rVV10", "program": "dft", "energy_above_hull_meV_per_atom": 82, "magnetic_order": "none"}, "notes_on_the_results": {"notes": ["By Löwdin's projections, Te1's p orbital along the axis of Vzz holds 1.39 electrons, and the two across it 1.42 each on average; Te2's p orbital along the axis of Vzz holds 1.15 electrons, and the two across it 1.20 each on average; Te3's p orbital along the axis of Vzz holds 1.39 electrons, and the two across it 1.41 each on average. These counts move charge from anions to cations, so they compare only between sites with like neighbours, and to about 0.03 electron. In our tests an imbalance of under 0.2 electron followed the gradient poorly.", "The remaining notes are on the crystal's structure and ground state.", "The crystal lies 82 meV per atom above another structure of this formula, a measured one (COD 9008580) in space group P3_221, whose strongest bonds, judged by their lengths, form chains.", "In r²SCAN+rVV10, a gap as narrow as this crystal's is often half the real one, or less."]}, "run_times": {"this_property": ["r²SCAN+rVV10 single point with electric field gradients (6 atoms, 243 k-points): 16 s on 4 vCPUs (Intel Xeon).", "r²SCAN+rVV10 single point (6 atoms, 243 k-points): 22 s on 4 vCPUs (Intel Xeon).", "Together these used 2.5 vCPU-minutes."]}}